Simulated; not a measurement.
{"formula": "KAg2SbS4", "space_group": "I-42m", "property": "relaxed structure and ground state", "method": {"name": "PBE+D3", "program": "dft", "in_general": "The crystal is relaxed with density functional theory in a plane-wave PAW code, using PBE+D3, with spin. That is PBE, a GGA functional, with the D3(BJ) correction for dispersion forces. DFT starts from a learned potential's guess (PET-MAD or PET-OMat) where that lies near the starting structure, and from the starting structure too where the guess goes far. A few collinear magnetic orders are tried wherever a moment survives, and the relaxation keeps the starting symmetry unless such an order lowers it. All this is at 0 K, for perfectly ordered crystals, without zero-point energy, spin–orbit coupling or a Hubbard U."}, "values": {"volume_Å3_per_atom": 24.52, "density_g_per_cm3": 4.27, "formation_energy_eV_per_atom": -0.387, "band_gap_eV": 0.18, "least_direct_gap_eV": 0.99, "magnetic_order": "none"}, "structure": {"cell": {"a": 6.838, "c": 8.39}, "sites": [["K", "2a", 0, 0, 0], ["Ag", "4d", 0, 0.5, 0.25], ["Sb", "2b", 0, 0, 0.5], ["S", "8i", 0.2017, 0.2017, 0.3403]], "relaxed_in": "PBE+D3", "starting_structure": "a measured one from the Crystallography Open Database", "before_relaxation": {"space_group": "I-42m", "cell": {"a": 6.886, "c": 8.438}, "sites": [["K", "2a", 0, 0, 0], ["Ag", "4d", 0, 0.5, 0.25], ["Sb", "2b", 0, 0, 0.5], ["S", "8i", 0.199, 0.199, 0.342]]}}, "measured": ["Measured at an unlisted temperature: a = 6.886 Å and c = 8.438 Å (Schimek et al., Journal of Solid State Chemistry, 1996; COD 1509659). The relaxed volume is 1.9% smaller. In the measured cell, the relaxed fractional coordinates put every atom within 0.03 Å of its measured place."], "notes_on_the_results": {"notes": ["Relaxed KAg₂SbS₄: space group I-42m, 8 atoms in the primitive cell, 24.52 Å³ per atom, 4.27 g/cm³", "Neighbours: K has 8 S (4 at 3.18 and 4 at 3.46 Å) [KS₈ triangular dodecahedron]. Ag has 4 S at 2.58 Å [AgS₄, with angles of 95 and 146°]. Sb has 4 S at 2.37 Å [SbS₄ tetrahedron]. S has 1 Sb at 2.37 Å, 2 Ag at 2.58 Å and 2 K at 3.18 and 3.46 Å.", "Formation energy: −0.387 eV per atom, from bcc K (space group Im-3m), fcc Ag (space group Fm-3m), rhombohedral Sb (space group R-3m) and orthorhombic S₈ (space group Fddd).", "Magnetism: no moments survive from a start with parallel spins.", "Band gap (PBE+D3): 0.18 eV, indirect, from the zone-boundary point k = (0, 0, 1) to Γ. The least direct gap is 0.99 eV, at the zone-boundary point k = (0, 0, 1). Here k is in the reciprocal axes of the conventional cell."]}, "run_times": {"this_calculation": ["PBE+D3 single point, 5 runs (8 atoms): from 6 s (6×6×6 k-mesh) to 12 s (192 k-points) on 4 vCPUs, summing to 44 s.", "PBE+D3 relaxation (8 atoms, 5×5×5 k-mesh, 6 steps): 16 s on 4 vCPUs (Intel Xeon).", "PBE+D3 single point with band energies, 2 runs (8 atoms, 5×5×5 k-mesh): 8 s (bands at 6 k-points) and 18 s (bands at 66 k-points) on 4 vCPUs (Intel Xeon).", "s-dftd3, D3 dispersion energies at several volumes (8 atoms): 1 s on 4 vCPUs (AMD EPYC).", "Together these used 5.8 vCPU-minutes."]}}